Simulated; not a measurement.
{"formula": "C14H22Cl4N2NiO10", "space_group": "P-1", "property": "refractive index and optical absorption", "method": {"name": "r²SCAN+rVV10 by independent particles, moved to HSE06's gap, without excitons, local fields, phonons or spin–orbit coupling", "program": "dft", "known_error": "We have no test on magnets, and in our tests on 54 other crystals with direct gaps over 1.2 eV, it missed the refractive index measured below the gap by 3% on average."}, "notes": ["In a magnet one shift for all transitions is crude, and those within an ion's own shell, which colour many such crystals, are missing.", "The onsets share the error of HSE06's gap. In our tests on 44 magnetic insulators of 3d metals, HSE06 missed the measured gap, mostly an edge of absorption, by 0.7 eV on average, and was usually too wide.", "Coordinates of k are in the reciprocal axes of the conventional cell.", "The remaining notes are on the crystal's structure and ground state.", "Without a U, the gap in r²SCAN+rVV10 of a compound with moments on an open d shell can be several times too narrow.", "r²SCAN+rVV10 can choose the wrong magnetic order, or give one to a crystal that really has none."], "caution": "The crystal's structure or ground state is in some doubt; see the notes after the results.", "values": {"refractive_index_at_long_wavelengths": 1.66, "electronic_permittivity": 2.75, "refractive_index_at_589_nm": 1.68, "refractive_index_at_589_nm_by_polarisation": {"at 37° from a": 1.6, "at 21° from c": 1.68, "at 18° from b": 1.76}, "birefringence_at_long_wavelengths": 0.145, "birefringence_at_589_nm": 0.162, "abbe_number": 39, "onset_of_direct_absorption_at_1_per_μm_eV": 5.46, "onset_above_band_gap_eV": 0.53, "onset_of_direct_absorption_at_10_per_μm_eV": 5.69, "direct_absorption_at_589_nm_per_μm": 0, "efficiency_of_an_ideal_solar_cell_0.5_μm_thick_by_direct_absorption_percent": 0.0}, "structure": {"cell": {"a": 5.665, "b": 8.355, "c": 11.782, "alpha": 95.61, "beta": 102.07, "gamma": 100.45}, "sites": [["N", "2i", 0.0271, 0.5596, 0.8254], ["H", "2i", 0.0241, 0.6205, 0.3191], ["H", "2i", 0.0793, 0.946, 0.2226], ["H", "2i", 0.1362, 0.2519, 0.2244], ["H", "2i", 0.1083, 0.3787, 0.9276], ["H", "2i", 0.2608, 0.6457, 0.2412], ["H", "2i", 0.2385, 0.4881, 0.3324], ["H", "2i", 0.3099, 0.9059, 0.1731], ["H", "2i", 0.2824, 0.5825, 0.9846], ["H", "2i", 0.3499, 0.4663, 0.8648], ["H", "2i", 0.3392, 0.155, 0.9222], ["H", "2i", 0.4843, 0.1476, 0.048], ["Ni", "1a", 0, 0, 0], ["C", "2i", 0.01, 0.7156, 0.8402], ["C", "2i", 0.1342, 0.5552, 0.2727], ["C", "2i", 0.2029, 0.4934, 0.9061], ["C", "2i", 0.2556, 0.0602, 0.6901], ["C", "2i", 0.3807, 0.0287, 0.5907], ["C", "2i", 0.4199, 0.1458, 0.517], ["C", "2i", 0.4583, 0.8821, 0.5718], ["O", "2i", 0.0273, 0.0164, 0.6673], ["O", "2i", 0.1473, 0.8211, 0.9211], ["O", "2i", 0.139, 0.9206, 0.1499], ["O", "2i", 0.3258, 0.1633, 1.0051], ["O", "2i", 0.3967, 0.1286, 0.7872], ["Cl", "2i", 0.3033, 0.3211, 0.5332], ["Cl", "2i", 0.3983, 0.7342, 0.6609]], "relaxed_in": "r²SCAN+rVV10", "starting_structure": "a measured one from the Crystallography Open Database"}, "ground_state": {"method": "r²SCAN+rVV10", "program": "dft", "energy_above_hull_meV_per_atom": 217, "magnetic_order": "ferromagnetic", "kind_of_order_is_decided_in_this_method": false}, "notes_on_the_results": {"notes": ["Every transition is moved up by 1.60 eV, which makes the least direct gap 4.94 eV, as in HSE06. That is also its band gap, to within 0.02 eV.", "The transition across r²SCAN+rVV10's least direct gap, at the zone-boundary point k = (−0.5, 0.5, 0.5), is forbidden or nearly so: its Kane energy 2|p|²/m is under 0.01 eV. The first transition at that point whose mean Kane energy is 1 eV or more lies 1.03 eV higher.", "Direct absorption that is under 1 per μm, but can still matter in a thick piece, begins at the least direct gap of 4.94 eV.", "Some polarisation reaches 1 per μm at 5.43 eV, and at 6.00 eV all of them do, a spread of 0.57 eV. The first polarisation lies at 43° from a and the last at 43° from a, 87° apart.", "Up to 12 eV, the mean ε₂, smoothed by 0.1 eV, has peaks of 4.8 at 6.0 eV, 2.3 at 7.2 eV, 1.6 at 8.3 eV and 1.3 at 9.1 eV.", "The remaining notes are on the crystal's structure and ground state.", "Its volume ends 6% smaller than in the measured structure from which it began. The calculation leaves out thermal and zero-point expansion.", "The magnetic order is undecided, since the lowest states are too close to rank with confidence."]}, "run_times": {"this_property": ["HSE06 single point with band energies (53 atoms, 12 k-points, bands at 5 k-points, spin-polarised): 48 s on 16 vCPUs (AMD EPYC).", "r²SCAN+rVV10 single point with independent-particle optics (53 atoms, 96 k-points, 232 bands, k·p interpolation between the k-points, spin-polarised): 2.1 min on 16 vCPUs (Intel Xeon).", "r²SCAN+rVV10 single point with independent-particle optics (53 atoms, 96 k-points, 1 k-point for the optics, 80 empty bands, spin-polarised): 4.2 min on 16 vCPUs (Intel Xeon).", "Together these used 1.9 vCPU-hours."]}}